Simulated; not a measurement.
{"material": "amorphous Sn₆₄Zn₂₅Ge₁₁ oxide", "nominal_atomic_percent": {"Ge": 4.0, "O": 63.64, "Sn": 23.27, "Zn": 9.09}, "how_its_cells_were_made": "The learned potential PET-MAD-S 1.6 cooled 6 melts of about 99 atoms (starting temperature 3300 to 3700 K) at 72 to 81 K/ps, with its pressure corrected to DFT's, to 45% of their starting temperature, and then to 300 K in a few ps. VASP, in r²SCAN+rVV10 without spin, then relaxed each glass's atoms and volume at 0 K. Springs kept the hot anions from pairing. So fast a quench leaves more disorder than a real glass has, and the composition may really crystallise or unmix.", "cell": "Number 3 of 6. One cell's values scatter about the glass's.", "atoms_in_the_cell": {"Ge": 4, "O": 63, "Sn": 23, "Zn": 9}, "structure": {"method": "A learned potential's quench, last relaxed in r²SCAN+rVV10 by our DFT code.", "cubic_cell_side_angstrom": 10.773, "positions_angstrom": {"Ge": [[3.7, 8.79, 7.08], [0.02, 0.64, 5.61], [7.87, 2.18, 3.8], [6.4, 8.61, 8.54]], "O": [[2.53, 10.59, 2.05], [6.71, 1.35, 8.72], [3.72, 7.11, 6.54], [0.91, 0.83, 7.1], [10.08, 2.24, 5.13], [4.54, 3.58, 4.95], [9.45, 3.61, 0.77], [8.75, 1.03, 7.17], [1.93, 0.59, 10.21], [8.19, 7.42, 10.22], [8.38, 10.63, 10.7], [3.15, 2.47, 2.07], [7.68, 9.41, 7.62], [0.22, 0.91, 1.46], [1.44, 5.22, 6.02], [6.18, 6.9, 8.27], [8.79, 1.01, 2.89], [10.08, 1.6, 9.6], [3.15, 5.64, 1.69], [6.22, 1.79, 3.34], [3.99, 0.62, 4.4], [6.72, 4.99, 10.4], [0.09, 3.5, 7.67], [1.06, 0.24, 4.22], [9.55, 4.7, 5.75], [1.58, 3.48, 10.25], [8.92, 6.79, 7.39], [8.24, 3.83, 3.25], [7.27, 9.34, 2.38], [6.83, 10.39, 5.02], [6.76, 5.66, 5.03], [10.5, 8.95, 2.15], [3.75, 5.94, 9.75], [8.69, 7.81, 4.52], [5.2, 0.24, 1.42], [9.63, 10.14, 5.2], [10.49, 5.78, 3.66], [2.93, 2.34, 7.82], [5.25, 9.5, 7.46], [6.19, 9.16, 10.19], [4.47, 8.94, 3.38], [7.33, 2.21, 0.67], [0.63, 3.47, 2.73], [8.0, 6.2, 2.07], [0.52, 6.21, 0.88], [7.6, 4.13, 7.61], [2.14, 7.81, 3.64], [0.17, 8.9, 10.12], [4.46, 3.11, 10.49], [5.17, 1.6, 6.75], [1.91, 2.68, 4.79], [2.64, 9.55, 5.96], [5.0, 4.2, 7.65], [4.56, 0.66, 9.78], [5.33, 7.06, 1.18], [2.43, 8.31, 0.78], [9.69, 5.31, 9.31], [5.7, 4.33, 2.02], [2.87, 8.93, 8.6], [1.09, 6.69, 8.79], [10.14, 9.56, 7.75], [0.45, 7.66, 6.44], [7.46, 2.56, 5.53]], "Sn": [[1.01, 9.91, 0.85], [7.57, 4.22, 1.31], [6.84, 0.43, 6.8], [3.63, 7.53, 2.15], [2.69, 9.88, 3.99], [3.45, 2.08, 5.79], [3.49, 1.2, 0.63], [0.56, 4.25, 0.93], [0.47, 4.08, 4.64], [9.1, 2.96, 6.88], [4.83, 2.39, 8.66], [4.68, 5.01, 0.44], [9.25, 8.48, 6.31], [1.12, 2.05, 8.84], [6.15, 4.11, 6.03], [9.27, 1.52, 0.75], [6.45, 0.46, 10.6], [5.78, 10.56, 3.34], [8.5, 5.85, 4.11], [7.14, 7.86, 1.08], [10.73, 5.62, 7.47], [7.8, 5.78, 8.86], [0.98, 8.65, 8.26]], "Zn": [[0.37, 7.25, 2.64], [4.68, 3.06, 3.06], [2.17, 6.71, 10.45], [4.25, 5.95, 7.96], [1.49, 1.71, 2.89], [9.23, 10.77, 8.89], [2.02, 6.96, 5.42], [9.09, 9.72, 3.29], [10.11, 7.07, 10.35]]}}, "density": {"method": "The volume that VASP's r²SCAN+rVV10 gave after the learned potential's quench.", "known_error": "It was 4% from the measured density (root mean square) in 45 oxide glasses and dense films.", "g_per_cm3": 6.13}, "thermal_conductivity": {"method": "Calculated by the harmonic theory of Allen and Feldman, in r²SCAN+rVV10 without spin, by our plane-wave PAW DFT code. That relaxed the cell's atoms again at its volume, to 0.003 eV/Å, and found its force constants by perturbation theory, at 500 eV and Γ. They were interpolated to 4×4×4 wavevectors, with the long-ranged forces of the Born charges. A mode's diffusivity sums its couplings to the others by the heat flux, and we gave that sum's delta function a Gaussian's standard deviation of 1.1 meV, which is four spacings of the lower half of the modes. The modes have Bose–Einstein statistics, and the structure is frozen at every temperature. Anharmonicity, the long free paths of sound waves, any electrons' heat and a film's interfaces are left out.", "known_error": "It usually reads low, and it failed its check on films. For about 55 bulk oxide glasses at room temperature, it gave a median 0.8 of the measured value, and 0.65 to 1.1 for eight in ten. About a quarter of those were measured as diffusivities, which we multiplied by our own heat capacities. For 19 oxide and nitride films the median was 0.8 too, but that range was 0.5 to 1.6, and it predicted the changes between one laboratory's films no better than assuming none. In–Zn and In–Ga–Zn oxides read 0.45 to 0.75, and no oxide of Hf or Zr could be checked. Other temperatures are nearly unchecked, and the cold values can be much lower still, as Si₃N₄'s was at 100 K.", "at_300_k_w_per_m_k": 0.775, "along_x_y_and_z_at_300_k_w_per_m_k": [0.785, 0.72, 0.818], "by_temperature_w_per_m_k": {"100 K": 0.438, "150 K": 0.575, "200 K": 0.667, "250 K": 0.73, "300 K": 0.775, "400 K": 0.829, "500 K": 0.859, "600 K": 0.877}}, "dielectric_response": {"method": "Perturbation theory in r²SCAN+rVV10 by our DFT code, on a shifted 2×2×2 mesh, with the ions' part from the harmonic modes at Γ. One soft mode can dominate that part in a cell.", "known_error": "These weren't themselves checked against measurements. In 356 oxide cells both constants were a median 2% above those of a method in VASP, whose static constant erred by about 25% against measured oxides. That one was 1.6 to 1.8 times too high for five of nine films with much La or Zr, and only 0.4 to 0.6 of the four highest measured constants, those of Nb₂O₅, SrTa₂O₆, LaLuO₃ and a bismuth borate.", "electronic_dielectric_constant": 4.13, "static_dielectric_constant": 13.7, "mean_born_charges_e": {"Ge": 3.49, "O": -2.02, "Sn": 4.05, "Zn": 2.24}}, "run_times": ["r²SCAN+rVV10 relaxation, perturbation theory with a field and Allen–Feldman sums in our DFT code (99 atoms): 678 s on 16 vCPUs (AMD EPYC)."]}